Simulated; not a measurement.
{"formula": "Ba2LaMoO6", "space_group": "C2/m", "property": "a calculation that gave no result", "of": {"calculation": "a slab", "settings": {"faces": 3, "most_electrons": 3000, "hybrid_electrons": 1650, "states": true, "thickness": 12, "hybrid": true}, "face": "(0 0 1)", "cut": "1 of 3"}, "method": {"name": "a slab, for the crystal as relaxed in r²SCAN+U (U = 2.7 eV on Mo)", "program": "dft"}, "notes": ["The remaining notes are on the crystal's structure and ground state.", "The gap in r²SCAN+U may be too narrow, but a U on Mo or W can also open a gap in a crystal that is really a metal.", "r²SCAN+U can choose the wrong magnetic order, or give one to a crystal that really has none.", "A U can give moments to a compound with one d electron that really has none, as it does the metal SrVO₃, and VO₂, whose ions really pair."], "structure": {"cell": {"a": 10.435, "b": 6.107, "c": 6.168, "beta": 125.54}, "sites": [["Ba", "4i", 0.2471, 0, 0.7376], ["La", "2a", 0, 0, 0], ["Mo", "2d", 0, 0.5, 0.5], ["O", "4i", 0.2807, 0, 0.2126], ["O", "8j", 0.0385, 0.2666, 0.3105]], "relaxed_in": "r²SCAN+U (U = 2.7 eV on Mo)", "starting_structure": "a calculated one, made by putting other elements into a structure from the Materials Project or the Crystallography Open Database and relaxing it with the learned potential PET-OMat"}, "ground_state": {"method": "r²SCAN+U", "program": "dft", "energy_above_hull_meV_per_atom": 16, "magnetic_order": "antiferromagnetic"}, "notes_on_the_results": {"notes": ["The slab of (0 0 1) gave no values. A run needed more time or memory than it was given."]}, "run_times": {"this_calculation": ["The learned potential PET-OMat, first guess at the structure, which DFT may not use (20 atoms): 9 s on 4 vCPUs (Intel Xeon).", "The learned potential PET-OMat, screening and relaxations of candidate slabs, 3 runs (at most 96 atoms): from 1.9 min (1 face) to 10 min (12 faces) on 16 vCPUs (AMD EPYC), summing to 14 min.", "r²SCAN+U relaxation in a fixed cell, 10 runs (spin-polarised): from 36 s (20 atoms, 48 k-points, 6 steps) to 5.3 min (60 atoms, 9 k-points, cell with vacuum, 10 steps) on 16 vCPUs, summing to 20 min.", "r²SCAN+U single point, 17 runs (spin-polarised): from 6 s (20 atoms, 48 k-points) to 14 min (80 atoms, 8 k-points, cell with vacuum) on 16 vCPUs, summing to 33 min.", "r²SCAN+U single point (80 atoms, 54 k-points, spin-polarised, cell with vacuum): 37 min on 32 vCPUs (Intel Xeon).", "r²SCAN+U single point with band energies, 4 runs (spin-polarised): from 9 s (20 atoms, 24 k-points, bands at 1 k-point) to 11 min (60 atoms, 25 k-points, bands at 20 k-points, cell with vacuum) on 16 vCPUs, summing to 20 min.", "HSE06 single point with band energies, 2 runs (20 atoms, 24 k-points, bands at 4 k-points, spin-polarised): 29 s to 2.5 min each on 16 vCPUs.", "PBEsol+U single point, 2 runs (20 atoms, 8 k-points, spin-polarised): 12 s each on 4 vCPUs (AMD EPYC).", "PBEsol+U search for the lowest filling of the orbitals (20 atoms, 8 k-points, spin-polarised, light settings): 97 s on 4 vCPUs (AMD EPYC).", "HSE06 single point, 2 runs (40 atoms, spin-polarised, cell with vacuum): 22 min (4 k-points) and 30 min (9 k-points) on 16 vCPUs (AMD EPYC).", "r²SCAN+U single point, with its SCF unconverged (80 atoms, 8 k-points, spin-polarised, cell with vacuum): 27 min on 16 vCPUs (AMD EPYC).", "r²SCAN+U single point, unfinished (80 atoms, 8 k-points, spin-polarised, cell with vacuum): 5.0 h on 32 vCPUs (Intel Xeon).", "HSE06 single point, unfinished (60 atoms, 6 k-points, spin-polarised, cell with vacuum): 10 h on 16 vCPUs (AMD EPYC).", "HSE06 single point, with its SCF unconverged (40 atoms, 9 k-points, spin-polarised, cell with vacuum): 9.3 min on 16 vCPUs (Intel Xeon).", "Together these used 387 vCPU-hours."]}}